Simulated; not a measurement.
{"formula": "Ac2PuN4", "space_group": "I4/mmm", "property": "orbital make-up of the electronic states", "method": {"name": "r²SCAN, with Löwdin's projections of the states", "program": "our DFT code", "known_error": "In our tests on 61 crystals, our DFT code and VASP agreed within 0.05 eV on a centre and 1 point on a share nine times in ten, but another choice of orbitals often changes a share by 10 to 60% of itself, and typically moves a centre by 0.1 eV, or by 0.3 for an early metal's d and 0.7 for a metal's p."}, "notes": ["Our DFT code projects the states on free atoms' orbitals, made orthogonal by Löwdin's method, and our own script averages over energy, so counts and shares are approximate.", "A shell's centre is the mean energy of the middle 80% of its filled states, over all its element's atoms, and its marks are the means around their 10% and 90% points. Its count includes its share of the bonds, so a formally empty shell has one too.", "What a shell has below the lowest energy that is counted, as in the 2s bands of N, O and F, is left out, so its count can be short.", "Energies are from the Fermi level, and states are counted down to −12 eV. A shell may have gaps between its marks, so its centre is a mean and needn't be a level. Weight in a distant band can pull a mark far out, and the centre too.", "In reality the 5f states of Pu are much changed by spin–orbit coupling and by correlation, which are left out, so their figures are only a rough guide.", "Densities of states are of both spins, and are converged to about 5%, except beside narrow peaks and in dips. Those at the Fermi level are averaged over about 0.1 eV, so beside a steep edge they take in its tail.", "The rest of the states lies in shells that aren't named, such as most elements' outer s, or in no orbital, as between the atoms. Most metals' empty p shells aren't projected on, so their neighbours' counts and shares take in part of that weight.", "The d shells of Ac and Pu are wide enough to take in part of the neighbours' states, so their weight in the filled states and at the Fermi level can be too high.", "The f shell of Ac is empty in the free atom, so its count is mixed in from other states, and its weight in the filled states and at the Fermi level depends much on the projection.", "The remaining notes are on the crystal's structure and ground state.", "A partly filled 5f shell has several states in r²SCAN, and a calculation can end in one that is up to 0.1 eV per atom above the lowest, with another gap and another ranking of the magnetic orders. In our tests, r²SCAN's volumes for metals with moments on plutonium ran from 6% too small to 10% too large.", "The ground state's moments on plutonium are the spins alone, without the orbital moments that spin–orbit coupling brings. The real moments on plutonium, and their order, may be quite different, and in many such metals they vanish.", "DFT can miss strong correlation in the 5f bands of plutonium, so the real states at the Fermi level may be quite different.", "r²SCAN can give a metal moments that are too large, or that the real one lacks, and can choose the wrong order."], "values": {"filled_shells": {"Ac 6d": {"electrons_per_atom": 1.2, "centre_eV": -3.01, "lower_mark_eV": -5.7, "upper_mark_eV": -1.5}, "Ac 5f": {"electrons_per_atom": 0.4, "centre_eV": -2.65, "lower_mark_eV": -6.5, "upper_mark_eV": -1.3}, "Pu 6d": {"electrons_per_atom": 1.7, "centre_eV": -3.94, "lower_mark_eV": -4.9, "upper_mark_eV": -2.5}, "Pu 5f": {"electrons_per_atom": 5.0, "centre_eV": -2.09, "lower_mark_eV": -3.7, "upper_mark_eV": -0.5}, "N 2p": {"electrons_per_atom": 3.7, "centre_eV": -2.82, "lower_mark_eV": -4.4, "upper_mark_eV": -1.4}}, "states_at_the_fermi_level_per_eV_per_atom": 0.27, "mean_states_per_eV_per_atom_in_ranges_from_the_fermi_level": {"−1.5 to 0 eV": 0.45, "−0.3 to 0 eV": 0.26, "0 to 0.3 eV": 0.42, "0 to 1.5 eV": 0.63}, "shares_at_the_fermi_level_percent": {"Pu 5f": 74, "N 2p": 14, "Ac 6d": 6, "Pu 6d": 2, "Ac 5f": 1, "the rest": 2}, "states_at_the_fermi_level_per_eV_per_atom_of_its_element": {"Ac 6d": 0.056, "Ac 5f": 0.013, "Pu 6d": 0.032, "Pu 5f": 1.43, "N 2p": 0.069}}, "structure": {"cell": {"a": 4.246, "c": 13.356}, "sites": [["Ac", "4e", 0, 0, 0.3539], ["Pu", "2a", 0, 0, 0], ["N", "4c", 0, 0.5, 0], ["N", "4e", 0, 0, 0.1633]], "relaxed_in": "r²SCAN", "starting_structure": "a calculated one from the Alexandria database"}, "ground_state": {"method": "r²SCAN", "program": "our DFT code", "energy_above_hull_meV_per_atom": 4, "magnetic_order": "ferromagnetic"}, "notes_on_the_results": {"notes": ["Within 1.5 eV of the Fermi level the density of states, per eV and atom and averaged over about 0.1 eV, is highest (1.58) at −1.40 eV. It stays above half of that from −1.68 to −1.18 eV, which reaches beyond those 1.5 eV. Within 1.5 eV of the Fermi level it is lowest (0.082) at −0.70 eV.", "The remaining notes are on the crystal's structure and ground state.", "Spin–orbit coupling takes the ground state's density of states at the Fermi level from 0.27 to 0.44 per eV per atom."]}, "run_times": {"this_property": ["Our DFT code, r²SCAN single point with density of states (7 atoms, 9×9×9 k-mesh, 16×16×16 k-mesh for the density of states, spin-polarised): 26 s on 16 vCPUs (AMD EPYC)."]}}